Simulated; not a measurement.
{"formula": "BaSrGeO4", "space_group": "P2_1/m", "property": "elastic stiffness", "method": {"name": "r²SCAN, from the stresses under strains of about 1% with the atoms relaxed, at 0 K", "program": "dft", "known_error": "In our tests of r²SCAN on semiconductors and insulators without moments, the bulk modulus was typically 6% from the measured one (167 crystals), and the shear modulus 4%, mostly too high (57)."}, "notes": ["The constants are the independent ones, in Voigt's notation, with x along a and y in the plane of a and b.", "The first three moduli are a polycrystal's, as Hill's means of Reuss's and Voigt's bounds, and they give the sound speeds and the Debye temperature. The hydrostatic bulk modulus is a single crystal's, in the limit of zero pressure. The minimum conductivity is Cahill's estimate of what vibrations alone would carry in the same solid fully disordered, at high temperature, and isn't the crystal's.", "An elastically stable crystal can still have unstable vibrations.", "The remaining notes are on the crystal's structure and ground state.", "The gap in r²SCAN is typically 20 to 30% too narrow, by our tests."], "caution": "Some of these results are doubtful; see the notes after them.", "structure": {"cell": {"a": 5.833, "b": 5.937, "c": 7.264, "beta": 109}, "sites": [["Ba", "2e", 0.203, 0.25, 0.427], ["Sr", "2e", 0.3057, 0.25, 0.9656], ["Ge", "2e", 0.7445, 0.25, 0.8094], ["O", "2e", 0.9167, 0.25, 0.0578], ["O", "2e", 0.9354, 0.25, 0.6645], ["O", "4f", 0.4571, 0.5188, 0.2414]], "relaxed_in": "r²SCAN", "starting_structure": "a calculated one from the Alexandria database"}, "values": {"bulk_modulus_GPa": 58.3, "shear_modulus_GPa": 20.8, "young_modulus_GPa": 55.8, "poisson_ratio": 0.34, "elastically_stable": true, "elastic_constants_GPa": {"C11": 102, "C12": 30.9, "C13": 55.0, "C22": 77.6, "C23": 38.3, "C33": 139, "C44": 19.8, "C55": 37.4, "C66": 8.5, "C15": -27.5, "C25": -1.9, "C35": -5.1, "C46": -6.1}, "density_g_per_cm3": 5.05, "hydrostatic_bulk_modulus_GPa": 53.6, "bulk_modulus_bounds_GPa": [53.6, 63.1], "shear_modulus_bounds_GPa": [15.5, 26.1], "universal_anisotropy_index": 3.6, "bulk_over_shear_modulus": 2.8, "young_moduli_along_x_y_z_GPa": [59.6, 63.3, 101], "linear_compressibilities_along_x_y_z_per_TPa": [7.78, 9.03, 1.86], "longitudinal_sound_speed_km_per_s": 4.13, "transverse_sound_speed_km_per_s": 2.03, "mean_sound_speed_km_per_s": 2.28, "debye_temperature_K": 264, "minimum_lattice_thermal_conductivity_W_per_m_K": 0.69}, "ground_state": {"method": "r²SCAN", "program": "dft", "energy_above_hull_meV_per_atom": 62, "magnetic_order": "none"}, "notes_on_the_results": {"notes": ["The crystal is so anisotropic that its polycrystal's shear modulus, and what follows from that, is only a rough guide.", "The remaining notes are on the crystal's structure and ground state.", "The crystal lies 62 meV per atom above another structure of this formula, one built by analogy with a form of SrPbGeO₄, in space group P2_12_12_1."]}, "run_times": {"this_property": ["r²SCAN relaxation in a fixed cell for the elastic constants, 9 runs (14 atoms, 72 k-points): from 7 s to 19 s (both of those: 5 steps) on 16 vCPUs, summing to 2.1 min."]}}